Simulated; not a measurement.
{"formula": "Pb4ZrTi3O12", "space_group": "I4mm", "property": "barrier to an ion's migration", "of": {"ion": "Pb", "charge": 2, "mechanism": "interstitial", "path": "the easiest"}, "method": {"name": "r²SCAN in a supercell, on paths from nudged elastic bands in the learned potential PET-MAD", "program": "The DFT code, with UPET 0.3.1 and ASE 3.30 for the paths", "known_error": "For insulators' own interstitials we have compared only four barriers with measurements, and plain r²SCAN was 0.2 to 0.4 eV too low for F in three fluorites, and 0.06 for Ag in AgBr."}, "notes": ["The barrier is the least energy, above the lowest form of one isolated interstitial, at which the hops that were found join into an endless path. The energy to make the interstitial, its binding to other defects, and zero-point motion are left out.", "The potential's own values and the hops' lengths come from structures that the learned potential PET-MAD relaxed and DFT didn't. The potential was trained on r²SCAN, and has no notion of charge.", "Within one search, any second potential only recalculates the energies, with no atom moved, and its figures aren't given here.", "Fixed settings of the search for hops, unless a run says otherwise: BFGS relaxes the defect's forms to 0.015 eV/Å or for 150 steps, whichever comes first. A band starts with 5 to 9 images between its ends, and has springs of 1 eV/Å² and the improved tangent. FIRE moves it to 0.3 eV/Å or for 25 steps, and then, with its top image climbing and looser limits for the others, to 0.04 eV/Å or for 80 steps. A band that passes a resting place is split there. A top image that hasn't settled is then moved on its own, by BFGS. A hop is given up if its ends relax to other places, if over 0.12 eV/Å is left on its top image, or if an atom jumps over 2.2 Å between images. In a larger cell BFGS relaxes each form and saddle to 0.01 eV/Å or for 110 steps, with a saddle kept from moving along its band. Any band still running 120 minutes into the search is stopped, and so is any relaxation at 180 minutes.", "Fixed settings of DFT's correction of a hop: it takes up to 10 quasi-Newton steps, which start from the potential's force constants and move no atom over 0.2 Å. They end once the next is predicted to change the energy by under 0.02 eV, or 0.06 after the last that is allowed, and that change is added. A saddle whose first forces reach 0.15 eV/Å (rms) is also tested by a step off it, if any step is left.", "The values leave out spin–orbit coupling.", "The remaining notes are on the crystal's structure and ground state.", "The gap in r²SCAN is typically 20 to 30% too narrow, by our tests."], "caution": "Some of these results are doubtful; see the notes after them.", "structure": {"cell": {"a": 7.869, "c": 8.669}, "sites": [["Pb", "8c", 0.241, 0.241, 0], ["Zr", "2a", 0, 0, 0.2853], ["Ti", "2a", 0, 0, 0.7703], ["Ti", "4b", 0, 0.5, 0.2744], ["O", "2a", 0, 0, 0.0594], ["O", "2a", 0, 0, 0.5675], ["O", "4b", 0, 0.5, 0.0734], ["O", "8d", 0.2482, 0, 0.8185], ["O", "8d", 0.2601, 0, 0.3261]], "relaxed_in": "r²SCAN", "starting_structure": "an ordered model of a disordered alloy, made by putting other elements into a structure from the Materials Project or the Crystallography Open Database and relaxing it with the learned potential PET-OMat"}, "values": {"barrier_eV": 0.12, "path_crosses_the_crystal": "along a, or along a like direction in a separate row", "hops_calculated_in_DFT": [{"between": "form A and form B", "atoms_move_by_Å": [1.92, 1.15, 1.05], "saddle_above_the_lowest_form_eV": 0.12}], "energy_above_the_lowest_form_eV": {"form A": 0.0, "form B": 0.06}, "neighbours_of_the_ion_that_moves_farthest": {"at_the_limiting_saddle": "4 O at 2.22 to 2.52 Å, 1 more O at 2.74 Å and 3 Ti at 3.01 to 3.20 Å", "nearest_other_atom_there": "Pb at 2.76 Å", "nearest_O_there_had_they_not_moved": "1.91 to 2.62 Å"}, "by_the_learned_potential_alone": {"barrier_without_size_correction_eV": null, "energies_along_the_limiting_hop_without_size_correction_eV": [0.0, 0.08, 0.21, 0.18, 0.14, 0.1, 0.08], "limiting_hop_bows_by_Å": 0.1}}, "ground_state": {"method": "r²SCAN", "program": "dft", "energy_above_hull_meV_per_atom": 17, "magnetic_order": "none"}, "notes_on_the_results": {"notes": ["The supercell has 80 atoms and repeats every 11.1 Å, with the crystal's lattice held. The interstitial is made by adding Pb²⁺, against a uniform background charge, so no polaron goes with it.", "As the potential relaxes it in this supercell, without DFT, the interstitial can rest in several forms. Form A is spread out, with 3 Pb atoms off their sites in place of 2, whose sites span 3.79 Å. Form B, which is 0.08 eV higher, is at (0.20, 0.50, 0.07), with 4 O at 2.26 to 2.52 Å and 3 Ti at 2.93 to 3.18 Å. Form C, which is 0.61 eV higher, is at (0.73, 0.73, 0.21), with 4 O at 2.24 to 2.42 Å, 1 more O at 2.83 Å and 3 Ti at 2.88 to 3.00 Å. Form D, which is 0.68 eV higher, is a pair of Pb atoms 2.72 Å apart, in place of one on a site of Pb.", "The barrier isn't corrected for the strain between the defect and its periodic copies, which is often worth 0.1 eV. The potential's correction, from a cell of 320 atoms (15.7 Å), wasn't applied, since its energies, on structures that it relaxed and DFT didn't, shift there against each other by up to 0.16 eV, which is more than strain would explain, so the cell's size may matter more than usual.", "On the potential's interstitial and saddle, r²SCAN found forces of 0.15 eV/Å (rms). Relaxing them in r²SCAN moved atoms by up to 0.09 Å. That took 1 step for the interstitial and 1 step for the saddle.", "Joining hops into one network in all three directions takes 0.75 eV, by a calculation that rests partly on structures which only the potential PET-OMat relaxed.", "The potential's own barrier has no value, since the interstitial's forms shift against each other by 0.16 eV between supercells of 80 and 320 atoms. Taken as they stand, its energies give 0.21 eV in this supercell.", "The search follows a limited number of forms and hops, and can miss a lower path. Of 13 candidate hops, 8 were followed to a saddle."]}, "run_times": {"this_property": ["The learned potential PET-MAD, relaxations and nudged elastic bands for an interstitial's hops (81 atoms, at least 8 paths, minima and saddles relaxed again with 321 atoms): 26 min on 16 vCPUs (AMD EPYC).", "The learned potential PET-MAD, finite-difference Hessian to precondition DFT's steps, 3 runs (81 atoms): 71 to 81 s each on 4 vCPUs (Intel Xeon), summing to 3.8 min.", "r²SCAN single point, 6 runs (81 atoms, 1 k-point, charged cell): 29 to 34 s each on 4 vCPUs (AMD EPYC), summing to 3.1 min.", "Together these used 7.4 vCPU-hours."]}}